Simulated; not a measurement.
{"formula": "Cs3WCl8", "space_group": "Cmc2_1", "property": "relaxed structure and formation energy", "method": {"name": "r²SCAN+U+rVV10 (U = 3 eV on W)", "program": "dft", "known_error": "On oxides and halides with a U in our tests, it missed measured formation enthalpies by 0.03 eV per atom and volumes by 2% on average. Its competing phases and elements may have used any of our builds. Put on one zero, their energies agreed within 0.13 meV per atom in nine of ten, but about one magnetic run in fifty ended in another state."}, "notes": ["A learned potential took the relaxation's first steps, and DFT finished it. No distortion of lower symmetry was looked for, except any that an order of spins or orbitals brings, so the crystal may be unstable against one.", "The values with spin–orbit coupling rest on a further run, with no atom moved and the spins started along c. All the others leave it out.", "The hull is built from a list of measured and predicted phases of these elements, in the same method. Most of those were relaxed by a learned potential and then loosely by DFT, which in a few left the potential's cell as it was.", "The energies of the metals with a U, and of O₂, F₂ and Cl₂, each have a shift that is fitted to measured formation enthalpies.", "A label such as Cs1 counts that element's sites, in the structure's order.", "The formation energy is relative to bcc Cs, W's fitted energy and Cl₂'s fitted energy.", "Our list of phases has no other structure of this formula, so none was compared.", "The formation energy isn't corrected for spin–orbit coupling.", "The magnetic orders were compared without spin–orbit coupling, which is strong on W, and can change which is lowest.", "r²SCAN+U+rVV10 can choose the wrong magnetic order, or give one to a crystal that really has none.", "A U can give moments to a compound with one d electron that really has none, as it does the metal SrVO₃, and VO₂, whose ions really pair.", "With a U, an order of the d orbitals can distort a crystal far more than it really does."], "caution": "Some of these results are doubtful; see the notes after them.", "structure": {"cell": {"a": 9.92, "b": 17.376, "c": 8.971}, "sites": [["Cs", "4a", 0, 0.1514, 0], ["Cs", "8b", 0.233, 0.0749, 0.492], ["W", "4a", 0, 0.3323, 0.5427], ["Cl", "4a", 0, 0.0025, 0.7418], ["Cl", "4a", 0, 0.2204, 0.3927], ["Cl", "4a", 0, 0.3308, 0.0547], ["Cl", "4a", 0, 0.4458, 0.688], ["Cl", "8b", 0.1645, 0.3862, 0.3871], ["Cl", "8b", 0.1665, 0.2783, 0.6936]], "relaxed_in": "r²SCAN+U+rVV10 (U = 3 eV on W)", "before_relaxation": {"source": "a calculated one from the Alexandria database", "space_group": "P6_3mc", "cell": {"a": 10.302, "c": 9.54}, "sites": [["Cs", "6c", 0.1536, 0.8464, 0], ["W", "2b", "1/3", "2/3", 0.4539], ["Cl", "2a", 0, 0, 0.2559], ["Cl", "2b", "1/3", "2/3", 0.951], ["Cl", "6c", 0.226, 0.774, 0.5985], ["Cl", "6c", 0.441, 0.559, 0.3131]]}}, "values": {"formation_energy_eV_per_atom": -1.633, "energy_above_hull_meV_per_atom": 68, "band_gap_eV": 0.81, "gap_is_direct": true, "least_direct_gap_eV": 0.81, "density_g_per_cm3": 3.72, "volume_Å3_per_atom": 32.22, "magnetic_order": "ferromagnetic", "kind_of_order_is_decided_in_this_method": false, "net_moment_μB_per_formula_unit": 1.0, "band_gap_with_spin_orbit_eV": 0.79, "dimensions_of_bonding": 3, "is_polar": true, "nearest_neighbours_Å": {"W–Cl": 2.33, "Cs–Cl": 3.15}, "neighbours": {"Cs1 and Cs2": "10 Cl at 3.15 to 4.03 Å", "W": "6 Cl (2 at 2.33, 2 at 2.34 and 2 at 2.36 Å) [WCl₆ octahedron]", "Cl1": "6 Cs at 3.44 to 3.49 Å", "Cl2 and Cl5": "1 W at 2.34 to 2.36 Å and 3 Cs at 3.54 to 3.75 Å", "Cl3": "3 Cs (1 at 3.15 and 2 at 3.16 Å)", "Cl4 and Cl6": "1 W at 2.33 to 2.36 Å and 4 Cs at 3.82 to 4.03 Å"}, "lowest_mixture_of_other_formulas": [{"formula": "Cs2WCl6", "space_group": "Fm-3m", "share_of_atoms": 0.75, "formation_energy_eV_per_atom": -1.737, "structure_is_from": "the Materials Project"}, {"formula": "CsCl3", "space_group": "Pnma", "share_of_atoms": 0.167, "formation_energy_eV_per_atom": -1.248, "structure_is_by_analogy": true}, {"formula": "CsCl", "space_group": "Pm-3m", "share_of_atoms": 0.083, "formation_energy_eV_per_atom": -2.285, "structure_is_from": "the Materials Project"}], "energy_above_that_mixture_meV_per_atom": 68}, "notes_on_the_results": {"notes": ["Another state ties with parallel spins, which are shown by convention.", "The crystal's relaxation began in space group P6_3mc with 24 atoms in the primitive cell, and didn't keep that symmetry.", "The magnetic order is undecided, since the lowest states are too close to rank with confidence. The spins lie 7.3 Å or more apart and hardly couple, so they would be paramagnetic at all but the lowest temperatures.", "Occupations of the d shells' natural orbitals, out of 1 for each spin, with U = 3 eV on W: W, majority 0.98, 0.45, 0.44, 0.36, 0.30 and minority 0.42 × 2, 0.27, 0.25, 0.20.", "The electrons with a U may settle in several states, and this is the lowest that a search found in this cell. The orbitals with a U have less symmetry than the starting structure, and the atoms were free to follow.", "The band gap is direct, at Γ. Both edges of the gap belong to the majority spin.", "The gap in r²SCAN+U+rVV10 may be too narrow, but a U on Mo or W can also open a gap in a crystal that is really a metal."]}, "run_times": {"relaxation_and_ground_state": ["The learned potential PET-MAD, first guess at the structure, which DFT may not use (24 atoms): 11 s on 4 vCPUs (Intel Xeon).", "r²SCAN+U+rVV10 single point (24 atoms, 3×3×3 k-mesh, spin-polarised): 1.7 min on 16 vCPUs (Intel Xeon).", "r²SCAN+U+rVV10 search for the lowest filling of the orbitals, 3 runs (24 atoms, spin-polarised, light settings): from 91 s to 36 min (both of those: 6 k-points) on 4 vCPUs (Intel Xeon), summing to 70 min.", "r²SCAN+U+rVV10 single point, 18 runs (spin-polarised): from 14 s (24 atoms, 16 k-points, light settings) to 79 s (48 atoms, 36 k-points) on 16 vCPUs (Intel Xeon), summing to 11 min.", "r²SCAN+U+rVV10 single point, 3 runs (24 atoms, light settings): from 36 s (8 k-points, spin-polarised) to 42 s (16 k-points) on 4 vCPUs (Intel Xeon), summing to 1.9 min.", "r²SCAN+U+rVV10 relaxation, 4 runs (24 atoms, spin-polarised): from 48 s (72 k-points, 2 steps) to 3.5 min (36 k-points, 9 steps) on 16 vCPUs (Intel Xeon), summing to 7.0 min.", "r²SCAN+U+rVV10 single point with band energies, 3 runs (24 atoms, spin-polarised): from 28 s (16 k-points, bands at 12 k-points) to 59 s (72 k-points, bands at 51 k-points) on 16 vCPUs, summing to 2.4 min.", "r²SCAN+U+rVV10+SOC single point with band energies (24 atoms, 16 k-points, bands at 12 k-points): 71 s on 16 vCPUs (Intel Xeon).", "Together these used 11 vCPU-hours."]}}